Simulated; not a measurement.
{"formula": "Pd2CuAg2", "space_group": "C2/c", "property": "electric field gradients and quadrupole couplings", "method": {"name": "r²SCAN", "program": "our DFT code", "known_error": "In our tests on 74 crystals, 83 quadrupole couplings of various elements lay typically 10% from the measured ones, and within 25% four times in five, though small ones can be far off."}, "notes": ["The gradients are for atoms at rest. Vzz is the tensor's principal value of largest size. A coupling is the size of eQVzz/h, for the isotope's tabulated quadrupole moment Q (Stone, IAEA, INDC(NDS)-0833, 2021).", "The gradient at Pd is what is left of large parts that cancel. In our repeats of gradients over 0.3 × 10²¹ V/m² that passed our other checks, our DFT code's and VASP's sizes differed by over a quarter at 3 of 36 sites of Pd and 12 of 55 of Pt."], "caution": "Some of these results are doubtful; see the notes after them.", "values": {"sites": {"Pd": {"Vzz_1e21_V_per_m2": -1.71, "asymmetry": 0.99, "isotope": "105Pd", "quadrupole_coupling_size_MHz": 27.3, "highest_NQR_line_MHz": 7.22}, "Cu": {"Vzz_1e21_V_per_m2": -1.21, "asymmetry": 0.51, "Vzz_axis": "along b", "isotope": "63Cu", "quadrupole_coupling_size_MHz": 6.44, "highest_NQR_line_MHz": 3.36}, "Ag": {"Vzz_1e21_V_per_m2": -2.14, "asymmetry": 0.79}}}, "structure": {"cell": {"a": 12.37, "b": 4.776, "c": 5.38, "beta": 106.73}, "sites": [["Pd", "8f", 0.0948, 0.092, 0.4506], ["Cu", "4e", 0, 0.5933, 0.25], ["Ag", "8f", 0.1956, 0.4127, 0.1482]], "relaxed_in": "r²SCAN", "starting_structure": "a calculated one from the Alexandria database"}, "ground_state": {"method": "r²SCAN", "program": "our DFT code", "energy_above_hull_meV_per_atom": 62, "magnetic_order": "none"}, "notes_on_the_results": {"notes": ["By Löwdin's projections, Cu's d orbitals hold 9.82 electrons, and dxy + dx²−y² − (dxz + dyz)/2 − dz² is +0.01, with z along the axis of Vzz. These counts move charge from anions to cations, so they compare only between sites with like neighbours, and to about 0.03 electron. A positive imbalance makes Vzz more positive, but uneven p orbitals, which aren't counted, often outweigh it.", "At Pd and Ag, a coarser mesh of k-points may change the gradient by up to a quarter, or by 0.04 × 10²¹ V/m² where it is small.", "Where the asymmetry is near 1, Vzz's sign and axis say little."]}, "run_times": {"this_property": ["Our DFT code, r²SCAN single point with electric field gradients, 2 runs (10 atoms): 36 s (1,350 k-points) and 54 s (2,646 k-points) on 16 vCPUs (Intel Xeon).", "Our DFT code, r²SCAN single point (10 atoms, 675 k-points): 55 s on 16 vCPUs (Intel Xeon).", "Together these used 39 vCPU-minutes."]}}